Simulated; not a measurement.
{"property": "hyperfine couplings of a paramagnetic defect, as ESR and ENDOR would see them", "host": "cubic BN", "formula": "BN", "defect": "Cr on a site of B", "symbol": "Cr_B", "charge": -1, "spin_S": "2", "method": "Every coupling is calculated by DFT, and not measured, in the plane-wave PAW program VASP 6.6.1 (a patched build), with the tensors as in Szász, Hornos, Marsman and Gali (Phys. Rev. B 88, 075202). Each is under its method's name: the screened hybrid HSE06; DD-PBE0, an unscreened hybrid with a share of 1/ε∞ = 0.224 of exact exchange (with ε∞ from r²SCAN in our DFT code); the meta-GGA r²SCAN; or the GGA PBEsol. With less exact exchange a trapped carrier tends to spread further. The cell has 216 sites, on r²SCAN's lattice from our DFT code, with the Γ point alone, a cutoff of 400 eV and the PAW files B, Cr_pv and N. The starting structure and the spin came from an earlier search over sites, shapes and spins, in r²SCAN and HSE06 in our DFT code. That state was first relaxed more tightly in HSE06 in that program. HSE06 relaxed it at that spin, aiming at forces under 0.05 eV/Å. Each method was then made self-consistent at that one structure and spin, from HSE06's orbitals. The contact term includes VASP's perturbative term for the core's polarisation at B, Cr and N, which VASP finds with a GGA's potential in every method. No zero-field splitting is given, since this method can't give one for spins on heavier atoms or on separate anions. The calculation is scalar-relativistic, with no spin–orbit coupling, and so has no g shift and no orbital term. It has no vibrations either. Nuclear spins, moments and abundances are from EasySpin's table, after Stone (IAEA INDC(NDS)-0658 and 0650).", "lab_check": "For transition-metal guests' own nuclei, the method missed its check against 28 measured couplings: HSE06's median error in a coupling's size was 39%, with 8 within 30%. DD-PBE0's was 39%, r²SCAN's 51% and PBEsol's 48%. Even the 16 d³ and d⁵ ions of V to Fe, which have little orbital moment, were all too small in size in HSE06, by 30 to 57%. The 5 d⁷ and d⁸ ions of Co, Ni and Cu, whose orbital term is left out, were all too large, by 15 to 216%. For nuclei other than transition-metal guests' own, the method passed its check against 73 measured couplings of 45 centres: HSE06's median error in a coupling's size was 7%, with 65 within 30%. DD-PBE0's was 7%, r²SCAN's 10% and PBEsol's 19%. HSE06's median error in 16 measured quadrupole couplings' sizes was 8%, and 58 of 71 centres had the point group of their source's model. Signs weren't checked, and many of the measured values were read from abstracts or from others' tables. Another 8 measured centres have no finished calculation.", "known_error": "In tests in HSE06 on a few centres, the largest coupling of the atom with the most spin changed by up to 7% in a cell twice as large (5 centres, in SiC, AlN, Si₃N₄ and HfO₂), by up to 3% with a higher cutoff and finer grids (9 centres), and by under 1% when relaxed further (10). In the first two of those tests, weaker couplings changed by up to 11% and 6%. All of those were at the Γ point. For five more centres in smaller cells of InGaZnO₄, In₂O₃ and ZnO, three of them at a mean-value point, the higher cutoff and finer grids changed none by over 4%. In narrower gaps the spin reaches further, and the errors are larger: for Se⁺ in Si, in PBEsol, 512 sites on a mesh changed the nearest Si's coupling by about 20%, and a weaker one by over a factor of two. Each PAW file was tested on a few small radicals or free ions, against all-electron X2C in PySCF in the same functional, with the coupling's operator by our own code. Each isotope below has VASP's error in a for the worst test with s-like spin, and for the worst with pure p or d spin, whose a comes from polarisation alone, where there was such a test. Those errors are percentages of the all-electron HSE06 value, and a positive one lies on the side away from zero. With p or d spin, much of r²SCAN's and PBEsol's difference from HSE06 in a is this error in the core's treatment, so b and the atoms' spins compare the functionals more fairly. The field gradients weren't tested in that way. Quadrupole couplings of B, Zn, Ga, Ge and In may be somewhat off. Searching 47 defects again, with three times the random moves, found a state that was over 0.1 eV lower at 5 of their 154 stable charges (3%), all in oxides.", "definitions": "Couplings are for H = S·A·I, with the state's whole spin S, and include the sign of the isotope's magnetic moment. The isotropic part a is the contact term. The axial part b is half of the dipolar principal value of largest size, so an axial tensor has a + 2b along its axis and a − b across it. At g = 2, 28.0 MHz splits a line by 1 mT. Vzz is the electric field gradient's principal value of largest size, and η is |Vxx − Vyy|/|Vzz|. In the methods other than HSE06, b and Vzz are from the principal values whose axes lie nearest to HSE06's. An atom's spin is the net spin, in electrons, of all the space that is nearer to it than to any other atom, so a vacancy's is shared among its neighbours. The parts by angular momentum are those within its PAW sphere, which misses much of a diffuse orbital and can take in some of a neighbour's. Places are in Å from the defect's middle. They and the axes are in the Cartesian frame of the primitive cell below. A small v is a vacancy.", "notes": ["For Cr in r²SCAN we replaced the core term by that atom's d spin times the ratio of the two in the other methods. ", "Spin lies in the d shell of Cr. Except in high-spin d⁵ and octahedral d³, the missing orbital term can change its couplings by up to a factor of three, or even their sign."], "structure_in_HSE06": {"in_words": "One Cr lies on a 4-fold site of B, with 4 N at 1.85 to 1.86 Å.", "atoms_as_element_x_y_z_spin": ["Cr 0.00 0.00 0.00 3.28", "N 1.08 -1.04 -1.08 0.06", "N 1.09 1.04 1.08 0.06", "N -1.08 1.04 -1.09 0.06", "N -1.08 -1.05 1.08 0.06"]}, "spin_on_all_atoms_by_element": {"HSE06": {"B": 0.32, "Cr": 3.28, "N": 0.4}, "DD-PBE0": {"B": 0.34, "Cr": 3.26, "N": 0.41}, "r²SCAN": {"B": 0.4, "Cr": 3.16, "N": 0.45}, "PBEsol": {"B": 0.5, "Cr": 2.98, "N": 0.52}}, "isotopes": {"⁵³Cr": {"I": "3/2", "γ/2π_MHz/T": -2.411, "Q_barn": -0.15, "natural_abundance_percent": 9.501, "tests_on_radicals": {"with pure d spin": {"all_electron_a_in_HSE06_MHz": 62.9, "VASP's_error_percent": {"HSE06": 1, "r²SCAN": 27, "PBEsol": 7}}}}, "¹¹B": {"I": "3/2", "γ/2π_MHz/T": 13.663, "Q_barn": 0.04059, "natural_abundance_percent": 80.1, "tests_on_radicals": {"with s-like spin": {"all_electron_a_in_HSE06_MHz": 375, "VASP's_error_percent": {"HSE06": 1, "r²SCAN": 2, "PBEsol": 4}}, "with pure p spin": {"all_electron_a_in_HSE06_MHz": -22.0, "VASP's_error_percent": {"HSE06": 99, "r²SCAN": -81, "PBEsol": 5}}, "VASP's_error_in_b_in_HSE06_percent": 2}}, "¹⁴N": {"I": "1", "γ/2π_MHz/T": 3.078, "Q_barn": 0.02044, "natural_abundance_percent": 99.632, "tests_on_radicals": {"with s-like spin": {"all_electron_a_in_HSE06_MHz": 127, "VASP's_error_percent": {"HSE06": 2, "r²SCAN": 13, "PBEsol": 5}}, "with pure p spin": {"all_electron_a_in_HSE06_MHz": 26.2, "VASP's_error_percent": {"HSE06": 6, "r²SCAN": 67, "PBEsol": 22}}, "VASP's_error_in_b_in_HSE06_percent": 3}}}, "about_the_shells": "No symmetry was imposed on the runs. The approximate point group has those of the crystal's operations that keep the nearby atoms within 0.07 Å (0.2 Å in a flexible network, if its bonds match), and the main spins and their couplings within 15%, in HSE06 or on a mesh if one was run. Spins and tensors are averaged over it, since the supercell and its k-point often have less symmetry than the defect. Where they split like nuclei by more than that, the group found is too low. A shell is the nuclei of one element that lie about as far from the defect's middle and whose principal values match within about 5% of the largest, by symmetry or by chance. Its values are their mean, and its place, neighbours and axis are those of one of them. Only the defect's own atoms, those with the most spin and the most strongly coupled are given, and none that lies nearly as close to the defect's image in the next cell. The values are for one frozen structure, whose spin can be gathered on fewer atoms than ESR finds. A real centre that hops or tunnels between like distortions shows their average, and one on another of the host's sites may differ.", "approximate_point_group": "D2d", "shells": [{"nucleus": "⁵³Cr", "count": 1, "role": "the defect's own and the one with the most spin in HSE06", "place_Å": "0.00 0.00 0.00", "neighbours": "4 N at 1.85 to 1.86 Å", "spin_on_each_atom": {"HSE06": 3.278, "DD-PBE0": 3.258, "r²SCAN": 3.157, "PBEsol": 2.98}, "spin_in_its_sphere_in_HSE06": {"s": 0.031, "p": 0.114, "d": 3.147}, "isotropic_a_MHz": {"HSE06": 15.0, "DD-PBE0": 15.1, "r²SCAN": 10.0, "PBEsol": 12.9}, "core's_part_of_a_in_HSE06_MHz": 43.1, "axial_b_MHz": {"HSE06": -2.01, "DD-PBE0": -1.93, "r²SCAN": -1.53, "PBEsol": -0.82}, "principal_values_in_HSE06_MHz": [17.0, 17.0, 11.0], "axis_of_b_in_HSE06": "0.00 1.00 0.00", "quadrupole_coupling_eQVzz/h_MHz": {"HSE06": -1.25, "DD-PBE0": -1.95, "r²SCAN": -4.94, "PBEsol": -9.58}, "η_in_HSE06": 0.0}, {"nucleus": "¹¹B", "count": 8, "place_Å": "1.84 -1.82 -0.04", "from_the_nearest_atom_with_the_most_spin_Å": 2.59, "neighbours": "4 N at 1.51 to 1.59 Å", "spin_on_each_atom": {"HSE06": 0.021, "DD-PBE0": 0.022, "r²SCAN": 0.023, "PBEsol": 0.026}, "spin_in_its_sphere_in_HSE06": {"s": 0.003, "p": 0.005}, "isotropic_a_MHz": {"HSE06": 3.68, "DD-PBE0": 3.68, "r²SCAN": 4.05, "PBEsol": 3.61}, "core's_part_of_a_in_HSE06_MHz": -0.15, "axial_b_MHz": {"HSE06": 1.25, "DD-PBE0": 1.24, "r²SCAN": 1.19, "PBEsol": 1.15}, "principal_values_in_HSE06_MHz": [6.18, 2.58, 2.28], "axis_of_b_in_HSE06": "0.71 -0.70 0.06", "quadrupole_coupling_eQVzz/h_MHz": {"HSE06": -0.53, "DD-PBE0": -0.53, "r²SCAN": -0.51, "PBEsol": -0.44}, "η_in_HSE06": 0.62}, {"nucleus": "¹¹B", "count": 4, "place_Å": "-1.84 0.02 -1.85", "from_the_nearest_atom_with_the_most_spin_Å": 2.61, "neighbours": "4 N at 1.48 to 1.59 Å", "spin_on_each_atom": {"HSE06": 0.023, "DD-PBE0": 0.024, "r²SCAN": 0.026, "PBEsol": 0.029}, "spin_in_its_sphere_in_HSE06": {"s": 0.002, "p": 0.004}, "isotropic_a_MHz": {"HSE06": 2.12, "DD-PBE0": 2.15, "r²SCAN": 2.65, "PBEsol": 2.7}, "core's_part_of_a_in_HSE06_MHz": -0.08, "axial_b_MHz": {"HSE06": 1.17, "DD-PBE0": 1.16, "r²SCAN": 1.13, "PBEsol": 1.11}, "principal_values_in_HSE06_MHz": [4.45, 1.07, 0.83], "axis_of_b_in_HSE06": "0.71 0.02 0.71", "quadrupole_coupling_eQVzz/h_MHz": {"HSE06": -0.62, "DD-PBE0": -0.62, "r²SCAN": -0.6, "PBEsol": -0.52}, "η_in_HSE06": 0.52}, {"nucleus": "¹⁴N", "count": 4, "place_Å": "1.08 -1.04 -1.08", "from_the_nearest_atom_with_the_most_spin_Å": 1.85, "neighbours": "3 B at 1.48 to 1.51 Å and 1 Cr at 1.85 Å", "spin_on_each_atom": {"HSE06": 0.056, "DD-PBE0": 0.057, "r²SCAN": 0.061, "PBEsol": 0.069}, "spin_in_its_sphere_in_HSE06": {"s": -0.003, "p": 0.001}, "isotropic_a_MHz": {"HSE06": -2.21, "DD-PBE0": -2.17, "r²SCAN": -1.52, "PBEsol": -1.98}, "core's_part_of_a_in_HSE06_MHz": -0.14, "axial_b_MHz": {"HSE06": 0.46, "DD-PBE0": 0.46, "r²SCAN": 0.54, "PBEsol": 0.5}, "principal_values_in_HSE06_MHz": [-3.08, -2.25, -1.3], "quadrupole_coupling_eQVzz/h_MHz": {"HSE06": -2.69, "DD-PBE0": -2.67, "r²SCAN": -2.54, "PBEsol": -2.14}, "η_in_HSE06": 0.02}, {"nucleus": "¹⁴N", "count": 4, "place_Å": "-2.75 -0.91 2.75", "from_the_nearest_atom_with_the_most_spin_Å": 4.0, "neighbours": "4 B at 1.53 to 1.57 Å", "spin_on_each_atom": {"HSE06": 0.009, "DD-PBE0": 0.009, "r²SCAN": 0.011, "PBEsol": 0.011}, "spin_in_its_sphere_in_HSE06": {"s": 0.002, "p": 0.005}, "isotropic_a_MHz": {"HSE06": 1.76, "DD-PBE0": 1.8, "r²SCAN": 2.21, "PBEsol": 2.52}, "core's_part_of_a_in_HSE06_MHz": -0.08, "axial_b_MHz": {"HSE06": 0.18, "DD-PBE0": 0.18, "r²SCAN": 0.19, "PBEsol": 0.19}, "principal_values_in_HSE06_MHz": [2.12, 1.59, 1.56], "axis_of_b_in_HSE06": "0.67 0.32 -0.67", "quadrupole_coupling_eQVzz/h_MHz": {"HSE06": -0.61, "DD-PBE0": -0.6, "r²SCAN": -0.59, "PBEsol": -0.54}, "η_in_HSE06": 0.0}, {"nucleus": "¹⁴N", "count": 4, "place_Å": "-0.90 2.70 0.90", "from_the_nearest_atom_with_the_most_spin_Å": 2.98, "neighbours": "4 B at 1.56 to 1.59 Å", "spin_on_each_atom": {"HSE06": 0.008, "DD-PBE0": 0.008, "r²SCAN": 0.008, "PBEsol": 0.01}, "spin_in_its_sphere_in_HSE06": {"s": 0.002, "p": 0.003}, "isotropic_a_MHz": {"HSE06": 1.22, "DD-PBE0": 1.27, "r²SCAN": 1.56, "PBEsol": 1.94}, "core's_part_of_a_in_HSE06_MHz": -0.03, "axial_b_MHz": {"HSE06": 0.22, "DD-PBE0": 0.22, "r²SCAN": 0.22, "PBEsol": 0.2}, "principal_values_in_HSE06_MHz": [1.66, 1.02, 0.97], "axis_of_b_in_HSE06": "-0.26 0.93 0.26", "quadrupole_coupling_eQVzz/h_MHz": {"HSE06": -0.17, "DD-PBE0": -0.17, "r²SCAN": -0.18, "PBEsol": -0.18}, "η_in_HSE06": 0.9}, {"nucleus": "¹⁴N", "count": 8, "place_Å": "2.72 0.90 -0.90", "from_the_nearest_atom_with_the_most_spin_Å": 3.01, "neighbours": "4 B at 1.55 to 1.59 Å", "spin_on_each_atom": {"HSE06": 0.007, "DD-PBE0": 0.008, "r²SCAN": 0.008, "PBEsol": 0.009}, "spin_in_its_sphere_in_HSE06": {"s": 0.001, "p": 0.003}, "isotropic_a_MHz": {"HSE06": 0.61, "DD-PBE0": 0.63, "r²SCAN": 0.74, "PBEsol": 0.83}, "core's_part_of_a_in_HSE06_MHz": -0.04, "axial_b_MHz": {"HSE06": 0.23, "DD-PBE0": 0.23, "r²SCAN": 0.23, "PBEsol": 0.21}, "principal_values_in_HSE06_MHz": [1.07, 0.41, 0.37], "axis_of_b_in_HSE06": "0.95 0.27 -0.16", "quadrupole_coupling_eQVzz/h_MHz": {"HSE06": 0.22, "DD-PBE0": 0.22, "r²SCAN": 0.23, "PBEsol": 0.24}, "η_in_HSE06": 0.92}, {"nucleus": "¹⁴N", "count": 8, "place_Å": "2.75 -2.74 -0.91", "from_the_nearest_atom_with_the_most_spin_Å": 3.99, "neighbours": "4 B at 1.54 to 1.57 Å", "spin_on_each_atom": {"HSE06": 0.004, "DD-PBE0": 0.004, "r²SCAN": 0.004, "PBEsol": 0.005}, "spin_in_its_sphere_in_HSE06": {"s": 0.001, "p": 0.002}, "isotropic_a_MHz": {"HSE06": 0.82, "DD-PBE0": 0.86, "r²SCAN": 1.11, "PBEsol": 1.38}, "core's_part_of_a_in_HSE06_MHz": -0.02, "axial_b_MHz": {"HSE06": 0.12, "DD-PBE0": 0.12, "r²SCAN": 0.12, "PBEsol": 0.12}, "principal_values_in_HSE06_MHz": [1.06, 0.72, 0.7], "axis_of_b_in_HSE06": "-0.64 0.72 0.27", "quadrupole_coupling_eQVzz/h_MHz": {"HSE06": -0.47, "DD-PBE0": -0.46, "r²SCAN": -0.44, "PBEsol": -0.39}, "η_in_HSE06": 0.03}], "agreement_between_methods": {"about": "Each is against HSE06. The overlap is 1 − Σ|s − s′|/Σ(|s| + |s′|) over all atoms, and is 1 where their spins are the same. The counts and the mean are over the shells above that have a principal value of 5 MHz or more in HSE06, and the mean is of the changes' sizes, in the principal value whose axis lies nearest to that of HSE06's largest. DD-PBE0 has nearly HSE06's share of exact exchange in this host, so their agreement is little test.", "DD-PBE0": {"overlap_of_the_atoms'_spins": 0.99, "shells_with_the_same_sign_of_a": "2 of 2", "same_strongest_shell": true, "mean_change_in_the_largest_principal_value_percent": 0}, "r²SCAN": {"overlap_of_the_atoms'_spins": 0.97, "shells_with_the_same_sign_of_a": "2 of 2", "same_strongest_shell": true, "mean_change_in_the_largest_principal_value_percent": 18}, "PBEsol": {"overlap_of_the_atoms'_spins": 0.93, "shells_with_the_same_sign_of_a": "2 of 2", "same_strongest_shell": true, "mean_change_in_the_largest_principal_value_percent": 12}}, "host_crystal": {"space_group": "F-43m", "primitive_cell_Å": ["1.8049 -1.8049 0.0000", "-1.8049 0.0000 -1.8049", "1.8049 1.8049 0.0000"], "supercell_matrix": [[-3, 0, 3], [-3, 0, -3], [-3, -6, -3]], "nearest_image_Å": 10.8}, "run_times": ["a rough start in PBEsol or PBEsol+U, an HSE06 relaxation, and the couplings in HSE06 and then in the three other methods, in VASP (216 atoms): 3,009 s on 16 vCPUs (AMD EPYC)."]}